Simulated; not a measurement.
{"formula": "Ge2TeSe", "space_group": "R-3m", "property": "electric field gradients and quadrupole couplings", "method": {"name": "r²SCAN", "program": "dft", "known_error": "In our tests on 74 crystals, 83 quadrupole couplings of various elements lay typically 10% from the measured ones, and within 25% four times in five, though small ones can be far off."}, "notes": ["The gradients are for atoms at rest. Vzz is the tensor's principal value of largest size. A coupling is the size of eQVzz/h, for the isotope's tabulated quadrupole moment Q (Stone, IAEA, INDC(NDS)-0833, 2021).", "Spin–orbit coupling is left out, which can move the gradients at and beside Te. In our tests it moved some heavy elements' by next to nothing, and Bi's in Bi₂Se₃ by over half.", "The remaining notes are on the crystal's structure and ground state.", "The ground state's two gaps alone don't show whether spin–orbit coupling has inverted the bands.", "With spin–orbit coupling a gap in r²SCAN is usually too narrow, unless the bands are inverted, so it needn't be nearer the real one than the gap without."], "caution": "The crystal's structure or ground state is in some doubt; see the notes after the results.", "values": {"sites": {"Ge": {"Vzz_1e21_V_per_m2": -0.048, "asymmetry": 0.0, "Vzz_axis": "along c", "isotope": "73Ge", "quadrupole_coupling_size_MHz": 0.225, "highest_NQR_line_MHz": 0.038}, "Te": {"Vzz_1e21_V_per_m2": 4.37, "asymmetry": 0.0}, "Se": {"Vzz_1e21_V_per_m2": -3.84, "asymmetry": 0.0}}}, "structure": {"cell": {"a": 4.108, "c": 20.02}, "sites": [["Ge", "6c", 0, 0, 0.2447], ["Te", "3a", 0, 0, 0], ["Se", "3b", 0, 0, 0.5]], "relaxed_in": "r²SCAN", "starting_structure": "a calculated one from the Materials Project"}, "ground_state": {"method": "r²SCAN", "program": "dft", "energy_above_hull_meV_per_atom": 97, "magnetic_order": "none"}, "notes_on_the_results": {"notes": ["By Löwdin's projections, Ge's p orbital along the axis of Vzz holds 0.68 electrons, and the two across it 0.68 each on average. These counts move charge from anions to cations, so they compare only between sites with like neighbours, and to about 0.03 electron. In our tests an imbalance of under 0.2 electron followed the gradient poorly.", "The remaining notes are on the crystal's structure and ground state.", "In r²SCAN, a gap as narrow as this crystal's is often half the real one, or less."]}, "run_times": {"this_property": ["r²SCAN single point with electric field gradients (4 atoms, 500 k-points): 5 s on 4 vCPUs (AMD EPYC).", "r²SCAN single point (4 atoms, 500 k-points): 6 s on 4 vCPUs (AMD EPYC).", "Together these used 44 vCPU-seconds."]}}